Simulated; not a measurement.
{"material": "A free film of polar orthorhombic (Pca2₁) HfO2 with (001) faces, 12 layers of cations thick, at its crystal's own lattice, with 1 × (F⁻ added on the polarisation's positive face and O replaced by F on its negative one) in the cell", "series": ["A free film of polar orthorhombic (Pca2₁) HfO2 with (001) faces, at its crystal's own lattice, with 1 × (F⁻ added on the polarisation's positive face and O replaced by F on its negative one) in the cell. What changes is the thickness.", "A free film of polar orthorhombic (Pca2₁) HfO2 with (001) faces, 12 layers of cations thick, at its crystal's own lattice. What changes is what cancels the polarisation's bound charge.", "A free film of a compound in the phase polar orthorhombic (Pca2₁) with (001) faces, 12 layers of cations thick, at its crystal's own lattice, with 1 × (F⁻ added on the polarisation's positive face and O replaced by F on its negative one) in the cell. What changes is the compound."], "method": "Plane-wave PAW DFT in VASP 6.6.1, with static nuclei and a 600 eV cutoff, on a neutral periodic film of Hf24O47F2 with 14 Å of vacuum and a dipole correction. It was cut from the crystal's r²SCAN+rVV10 structure (indexed on a cell of 5.225, 5.015 and 5.038 Å at 90.0°, 90.0° and 90.0°), with a face of 5.015 × 5.225 Å at 90.0°. Energies are on a 2×2 k-mesh that is shifted off Γ. Levels are on a 2×2 one with Γ, which can miss a band's edge, and so are HSE06's energies, as differences from r²SCAN+rVV10's. One-shot HSE06 is HSE06's energy and levels on r²SCAN+rVV10's orbitals, without self-consistency. There is no vibrational energy, substrate or electrode. The learned potential PET-MAD, with an electrostatic term of ours, relaxed 768 arrangements of a face on 1 cut of the crystal, with the inside held, and then 20 whole films. It also relaxed 1 start made from the forms that like films take at another thickness or strain, in a smaller cell or in a like compound. With steps from PET-MAD, r²SCAN+rVV10 relaxed 1 structure. No larger cell was searched, and no other phase unless this film or a like one fell into it. Every atom was free, with no symmetry. The other functionals' values are single points on that structure and on its crystal's. By our own marks, a film keeps its phase if at most a twentieth of its middle layers' bonds break, as few are new, and as vectors they lie within 0.35 Å of the crystal's on average. A bond that moves by over 1.2 Å counts as broken.", "known_errors": ["We have no measured energy for this sort of ending.", "The crystals' ionisation energies in HSE06, one-shot or self-consistent, against 9 from photoemission on oxides and GaN: 7% off on average (our mark is 10%), and 3 are too large in size; the changes between them are 71% off (mark 50%), and 24 of 27 go the right way. This missed our marks.", "A search with twice the effort, from another seed, found a lower form, by over 0.02 J/m², in 3 of 34 films with an ending or moved ions that keep their phase. The largest gain was 0.09 J/m², or 8% of their mean surface energy.", "The records give the forms so found, but a film with no such start may have missed as much.", "In PBEsol, Quantum ESPRESSO's energies for each area differ from VASP's by 1.1% on average, in 82 of our bare films.", "On average over the 348 of our bare HfO2 films that had both, one-shot HSE06 differs from self-consistent HSE06 by 0.3% in the energy for each area, +0.05 eV (+0.6%) in the ionisation energy and +0.13 eV (+2.5%) in the gap.", "Another code, our DFT code, with its own PAW files, puts the polar, antipolar and tetragonal crystals' r²SCAN+rVV10 energies over the monoclinic's within 2.1 meV per cation of VASP's, and within 3.5%."], "doubts": ["Some of these results are doubtful; see the notes after them."], "thickness_at_the_crystal's_density_nm": 3.02, "r²SCAN+rVV10_phase": "Of the 70 bonds that its middle has as cut, it has broken 0, and it has made 0 new. As vectors they lie 0.03 Å from the crystal's. The coordination there is 6.8. So it keeps its phase.", "energies": {"about": "The film's energy over that of its crystal and the gases, for the area of its two faces, so it's their mean. The cell takes up 2 HF and gives off 1 H2O, as free molecules at 0 K.", "surface_energy_J_per_m2": {"r²SCAN+rVV10": 1.384, "r²SCAN": 1.164, "PBEsol": 1.118, "LDA": 1.254, "one-shot HSE06": 1.095, "spread_as_percent_of_the_main_value": 21}, "the_compound's_usual_phase": "monoclinic (P2₁/c)", "the_film's_energy_over_that_phase's_crystal_and_the_gases_meV_per_cation": {"r²SCAN+rVV10": 233.3, "r²SCAN": 220.4, "PBEsol": 212.3, "LDA": 219.4, "one-shot HSE06": 221.1}, "its_own_crystal's_part_of_that_meV_per_cation": {"r²SCAN+rVV10": 44.8, "r²SCAN": 61.7, "PBEsol": 60.0, "LDA": 48.6, "one-shot HSE06": 71.9}, "energy_of_the_change_from_the_bare_film_eV": {"for": "each pair of charges", "r²SCAN+rVV10": -2.472, "r²SCAN": -1.873, "PBEsol": -1.795, "LDA": -2.629, "one-shot HSE06": -1.279, "methods_agree_on_the_sign": "yes"}}, "r²SCAN+rVV10_stress": {"about": "The film's stress beyond its crystal's, as the mean of its two faces. It's positive where a face would shrink, and x is along the cell's first axis.", "surface_stress_N_per_m": {"xx": 2.19, "yy": -0.34, "xy": 2.58}}, "r²SCAN+rVV10_polarisation": {"the_crystal's_bound_charge_by_formal_charges": "0.91 e on each face of the cell (56 μC/cm²), positive on the bottom", "opposite_charge_of_the_moved_ions_e": 1, "cations'_mean_shift_against_the_anions_along_x_y_and_the_normal_A": {"in_the_crystal": [0.0, 0.0, -0.287], "in_the_film's_middle": [0.001, 0.0, -0.312]}, "about_that_shift": "The film's is the crystal's, plus the mean change in each middle cation's offset from the centre of the 8 anions that are its nearest in the unstrained crystal.", "that_shift_in_the_middle_along_the_crystal's_as_percent_of_it": 109}, "levels_eV": {"the_top's_vacuum_over_the_bottom's": {"r²SCAN+rVV10": 0.41, "r²SCAN": 0.4, "PBEsol": 0.42, "LDA": 0.46}, "about_the_edges": "Against the vacuum beside each face. The film's own edges are its last filled and first empty levels, wherever in the film they lie. The crystal's edges are those of the bulk, placed by the mean potential at the middle layers' cations, so they leave out surface states and confinement.", "the_film's_own_edges": {"r²SCAN+rVV10": {"top": {"ionisation_energy": 7.27, "electron_affinity": 3.13}, "bottom": {"ionisation_energy": 6.89, "electron_affinity": 2.75}, "gap": 4.15}, "one-shot HSE06": {"top": {"ionisation_energy": 8.03, "electron_affinity": 2.75}, "bottom": {"ionisation_energy": 7.65, "electron_affinity": 2.37}, "gap": 5.28}}, "the_crystal's_edges": {"r²SCAN+rVV10": {"top": {"ionisation_energy": 7.38, "electron_affinity": 2.37}, "bottom": {"ionisation_energy": 7.0, "electron_affinity": 2.0}, "gap": 5.01}, "one-shot HSE06": {"top": {"ionisation_energy": 8.14, "electron_affinity": 1.86}, "bottom": {"ionisation_energy": 7.76, "electron_affinity": 1.49}, "gap": 6.27}}}, "r²SCAN+rVV10_structure": {"about": "Coordinations are Hoppe's effective ones, with their weighted bond lengths. An anion's charge is Bader's, with its hydrogens'. A face's anions are those down to 1.2 Å under its outer layer of cations.", "space_group_within_0.05_A": "P1", "its_cut_leaves_two_like_faces": false, "the_crystal": {"coordination": 6.8, "bond_A": 2.131, "bader_charge_e": 2.66, "anions": ["4 O on 3 cations at 2.10 Å, -1.32 e", "4 O on 4 cations at 2.17 Å, -1.34 e"]}, "layers_of_cations_from_the_top": {"coordination": [5.8, 6.7, 6.8, 6.8, 6.8, 6.8, 6.8, 6.8, 6.8, 6.8, 6.9, 5.5], "bond_A": [2.086, 2.133, 2.132, 2.131, 2.131, 2.131, 2.131, 2.131, 2.132, 2.132, 2.139, 2.059], "bader_charge_e": [2.64, 2.66, 2.66, 2.66, 2.66, 2.66, 2.66, 2.66, 2.66, 2.66, 2.66, 2.63]}, "spacings_between_them_A": [2.494, 2.531, 2.514, 2.517, 2.516, 2.516, 2.515, 2.514, 2.506, 2.5, 2.381], "their_changes_from_the_crystal's_percent": [-1.0, 0.5, -0.2, -0.1, -0.1, -0.1, -0.2, -0.2, -0.5, -0.8, -5.5], "each_face's_anions_and_any_foreign_ones_inside": {"top": ["1 F on 2 cations at 2.13 Å, -0.76 e", "1 O on 2 cations at 1.98 Å, -1.21 e", "2 O on 3 cations at 2.16 Å, -1.35 e"], "bottom": ["1 F on 2 cations at 2.24 Å, -0.78 e", "1 O on 2 cations at 2.01 Å, -1.29 e", "1 O on 3 cations at 2.16 Å, -1.25 e", "2 O on 4 cations at 2.18 Å, -1.35 e"]}, "cell_A": [[5.015, 0.0, 0.0], [0.0, 5.225, 0.0], [0.0, 0.0, 44.1]], "fractional_positions": {"F": "0.4710 0.2790 0.8409; 0.4346 0.2185 0.1591", "O": "0.5072 0.7820 0.8389; 0.9254 0.3696 0.8007; 0.0581 0.8643 0.7986; 0.4529 0.2384 0.7845; 0.5363 0.7412 0.7826; 0.9221 0.1293 0.7410; 0.0757 0.6292 0.7410; 0.4583 0.2639 0.7277; 0.5417 0.7635 0.7271; 0.0757 0.8708 0.6841; 0.9254 0.3707 0.6840; 0.4577 0.2371 0.6704; 0.5425 0.7372 0.6702; 0.9247 0.1292 0.6269; 0.0757 0.6295 0.6269; 0.4578 0.2629 0.6133; 0.5425 0.7630 0.6133; 0.9248 0.3707 0.5698; 0.0756 0.8705 0.5698; 0.4579 0.2369 0.5563; 0.5425 0.7370 0.5562; 0.9247 0.1294 0.5128; 0.0757 0.6293 0.5128; 0.4577 0.2632 0.4992; 0.5425 0.7632 0.4992; 0.9242 0.3714 0.4558; 0.0756 0.8710 0.4558; 0.4574 0.2374 0.4422; 0.5424 0.7376 0.4421; 0.9234 0.1290 0.3990; 0.0762 0.6291 0.3988; 0.4572 0.2636 0.3851; 0.5427 0.7630 0.3850; 0.0791 0.8748 0.3423; 0.9227 0.3731 0.3422; 0.4576 0.2387 0.3282; 0.5451 0.7395 0.3277; 0.0872 0.6216 0.2870; 0.9194 0.1246 0.2855; 0.4571 0.2596 0.2715; 0.5479 0.7608 0.2699; 0.0897 0.8850 0.2331; 0.8969 0.4008 0.2324; 0.4316 0.2501 0.2154; 0.5317 0.7441 0.2107; 0.8713 0.1003 0.1860; 0.0686 0.6305 0.1754", "Hf": "0.2923 0.5480 0.8126; 0.7018 0.0198 0.8125; 0.7415 0.4629 0.7566; 0.2631 0.9685 0.7553; 0.2709 0.5330 0.6986; 0.7301 0.0326 0.6985; 0.7328 0.4667 0.6416; 0.2682 0.9667 0.6415; 0.2687 0.5330 0.5845; 0.7320 0.0330 0.5845; 0.2683 0.9669 0.5274; 0.7320 0.4670 0.5274; 0.2685 0.5333 0.4704; 0.7318 0.0335 0.4704; 0.7320 0.4673 0.4134; 0.2681 0.9672 0.4134; 0.7322 0.0339 0.3565; 0.2692 0.5347 0.3563; 0.7344 0.4649 0.2996; 0.2678 0.9678 0.2995; 0.2676 0.5353 0.2439; 0.7255 0.0382 0.2418; 0.7427 0.4511 0.1889; 0.2313 0.9687 0.1889"}}, "notes_on_the_results": {"doubts": ["The bare film leaves this phase, so the energy of the change from it includes that, and is only rough. "]}, "run_times": ["a crystal's r²SCAN+rVV10 relaxation in VASP, with steps from PET-MAD (12 atoms): 430 s on 8 vCPUs (AMD EPYC).", "a search of the faces with the learned potential PET-MAD, 5 runs (72 to 73 atoms): 118 to 867 s each on 16 vCPUs (AMD EPYC, Intel Xeon).", "a film's r²SCAN+rVV10 relaxation in VASP, with steps from PET-MAD, 8 runs (72 to 73 atoms): 1,200 to 8,194 s each on 32 vCPUs (AMD EPYC, Intel Xeon).", "relaxations with the learned potential PET-MAD, 3 runs (72 to 73 atoms): 38 to 138 s each on 8 vCPUs (AMD EPYC).", "a film's single points in VASP, in r²SCAN+rVV10, r²SCAN, PBEsol and the LDA, with Bader's charges by critic2, 2 runs (72 to 73 atoms): 1,334 to 1,886 s each on 32 vCPUs (AMD EPYC, Intel Xeon).", "a film's one-shot HSE06 single point in VASP, after one in r²SCAN+rVV10, 2 runs (72 to 73 atoms): 1,300 to 1,408 s each on 16 vCPUs (AMD EPYC).", "a crystal's single points in VASP, in r²SCAN+rVV10, r²SCAN, PBEsol and the LDA, with Bader's charges by critic2, 2 runs (12 atoms): 144 to 257 s each on 8 vCPUs (AMD EPYC).", "a crystal's one-shot HSE06 single point in VASP, after one in r²SCAN+rVV10, 3 runs (12 atoms): 109 to 135 s each on 8 vCPUs (AMD EPYC).", "a crystal's r²SCAN+rVV10 relaxation in VASP, with steps from PET-MAD (12 atoms): 473 s on 16 vCPUs (AMD EPYC).", "a crystal's single points in VASP, in r²SCAN+rVV10, r²SCAN, PBEsol and the LDA, with Bader's charges by critic2 (12 atoms): 176 s on 16 vCPUs (AMD EPYC).", "a film's relaxation in VASP, with steps from PET-MAD, with no result, 6 runs: 2,450 to 8,593 s each on 32 vCPUs (AMD EPYC, Intel Xeon).", "a molecule's r²SCAN+rVV10 relaxation in VASP, and its single points in the other functionals, 2 runs (2 to 3 atoms): 457 to 496 s each on 16 vCPUs (AMD EPYC)."]}